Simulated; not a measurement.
{"formula": "TiNiAl5", "space_group": "P4/mmm", "property": "orbital make-up of the electronic states", "method": {"name": "r²SCAN, with Löwdin's projections of the states", "program": "our DFT code", "known_error": "In our tests on 61 crystals, our DFT code and VASP agreed within 0.05 eV on a centre and 1 point on a share nine times in ten, but another choice of orbitals often changes a share by 10 to 60% of itself, and typically moves a centre by 0.1 eV, or by 0.3 for an early metal's d and 0.7 for a metal's p."}, "notes": ["Our DFT code projects the states on free atoms' orbitals, made orthogonal by Löwdin's method, and our own script averages over energy, so counts and shares are approximate.", "A shell's centre is the mean energy of the middle 80% of its filled states, over all its element's atoms, and its marks are the means around their 10% and 90% points. Its count includes its share of the bonds, so a formally empty shell has one too.", "Energies are from the Fermi level, and states are counted down to −12 eV, or −17 for Ti 3d and Al 3p. A shell may have gaps between its marks, so its centre is a mean and needn't be a level. Weight in a distant band can pull a mark far out, and the centre too.", "Densities of states are of both spins, and are converged to about 5%, except beside narrow peaks and in dips. Those at the Fermi level are averaged over about 0.1 eV, so beside a steep edge they take in its tail.", "The rest of the states lies in shells that aren't named, such as most elements' outer s, or in no orbital, as between the atoms. Most metals' empty p shells aren't projected on, so their neighbours' counts and shares take in part of that weight."], "structure": {"cell": {"a": 4.05, "c": 6.492}, "sites": [["Ti", "1a", 0, 0, 0], ["Ni", "1b", 0, 0, 0.5], ["Al", "1c", 0.5, 0.5, 0], ["Al", "4i", 0, 0.5, 0.2958]], "relaxed_in": "r²SCAN", "starting_structure": "a calculated one from the Alexandria database"}, "values": {"filled_shells": {"Ti 3d": {"electrons_per_atom": 3.1, "centre_eV": -2.12, "lower_mark_eV": -5.1, "upper_mark_eV": -0.3}, "Ni 3d": {"electrons_per_atom": 8.9, "centre_eV": -3.08, "lower_mark_eV": -4.3, "upper_mark_eV": -1.8}, "Al 3p": {"electrons_per_atom": 2.2, "centre_eV": -4.18, "lower_mark_eV": -8.2, "upper_mark_eV": -1.2}}, "states_at_the_fermi_level_per_eV_per_atom": 0.42, "mean_states_per_eV_per_atom_in_ranges_from_the_fermi_level": {"−1.5 to 0 eV": 0.33, "−0.3 to 0 eV": 0.37, "0 to 0.3 eV": 0.47, "0 to 1.5 eV": 0.58}, "shares_at_the_fermi_level_percent": {"Ti 3d": 39, "Al 3p": 35, "Ni 3d": 10, "the rest": 16}, "states_at_the_fermi_level_per_eV_per_atom_of_its_element": {"Ti 3d": 1.15, "Ni 3d": 0.3, "Al 3p": 0.2}}, "ground_state": {"method": "r²SCAN", "program": "our DFT code", "energy_above_hull_meV_per_atom": 34, "magnetic_order": "none"}, "notes_on_the_results": {"notes": ["Within 1.5 eV of the Fermi level the density of states, per eV and atom and averaged over about 0.1 eV, is highest (0.95) at +0.95 eV. It stays above half of that from +0.12 to +1.28 eV. Within 1.5 eV of the Fermi level it is lowest (0.25) at −0.70 eV."]}, "run_times": {"this_property": ["Our DFT code, r²SCAN single point with density of states (7 atoms, 486 k-points, 2,560-point k-mesh for the density of states): 23 s on 4 vCPUs (AMD EPYC)."]}}